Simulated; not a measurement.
{"formula": "BaBe2N2", "space_group": "I4/mcm", "property": "quasiparticle band gap", "method": {"name": "G₀W₀ from r²SCAN, without phonons or spin–orbit coupling, but for the values that name the coupling", "program": "dft", "known_error": "In our tests on 44 semiconductors without heavy atoms, none an oxide, G₀W₀ from r²SCAN missed the measured band gap by 0.15 eV on average, and was more often too wide."}, "notes": ["For the gap with spin–orbit coupling, each band edge is moved as the coupling moves it in r²SCAN.", "Excitons absorb light below this gap: by some tens of meV in a covalent semiconductor, by up to several tenths of an eV in an oxide, and by 1 to 4 eV where molecular ions or separate groups, such as NO₂⁻ or VO₄³⁻, hold them.", "The DFT code gives the quasiparticle levels, and our own scripts extrapolate them in plane waves and k-points and interpolate them onto a denser mesh of k-points.", "Coordinates of k are in the reciprocal axes of the conventional cell."], "caution": "Some of these results are doubtful; see the notes after them.", "values": {"band_gap_eV": 2.71, "gap_type": "indirect, but nearly direct", "valence_top_at": "zone-boundary point k = (0, 0, 1)", "conduction_bottom_at": "Γ", "least_direct_gap_eV": 2.76, "least_direct_gap_at": "near k = (0, 0, 0.59)", "numerical_error_eV": 0.07, "quasiparticle_weight_at_valence_top": 0.76, "quasiparticle_weight_at_conduction_bottom": 0.82, "gap_between_the_same_states_in_r²SCAN_eV": 1.69, "gap_between_the_same_states_with_bare_exchange_eV": 9.2, "band_gap_with_spin_orbit_eV": 2.72, "least_direct_gap_with_spin_orbit_eV": 2.76}, "structure": {"cell": {"a": 5.645, "c": 8.434}, "sites": [["Ba", "4a", 0, 0, 0.25], ["Be", "8h", 0.1283, 0.6283, 0], ["N", "8h", 0.3337, 0.8337, 0]], "relaxed_in": "r²SCAN", "starting_structure": "a calculated one from the Materials Project"}, "ground_state": {"method": "r²SCAN", "program": "dft", "energy_above_hull_meV_per_atom": 0, "band_gap_eV": 1.59, "magnetic_order": "none"}, "notes_on_the_results": {"notes": ["Other k-points, in another valley or along a flat band, lie so near an edge in energy that whether the gap is direct is too close to tell. Taken at face value, the valence band is 0.02 eV lower at a point near k = (0.08, 0.08, 0.5) than at the zone-boundary point k = (0, 0, 1), and the conduction band is 0.01 eV higher at a point near k = (0, 0, 0.59) than at Γ.", "In r²SCAN the conduction-band bottom is at a point near k = (0, 0, 0.59), where G₀W₀'s band is too near its own bottom to tell which is lower.", "In r²SCAN, G₀W₀'s two edge states lie 0.10 eV farther apart than r²SCAN's own band edges.", "On 64 k-points, with the screening and the empty bands cut off at 100 eV, G₀W₀'s gap is an unconverged 2.19 eV. Extrapolating the mesh, from 16 and 64 points, changes that by +0.02 eV. Extrapolating the basis, by runs with harder PAW files and cutoffs of up to 400 eV on a coarser mesh, and by a remainder that is fitted to higher cutoffs in small cells, changes it by +0.51 eV. The numerical error is about ±0.07 eV, mostly from the basis.", "Spin–orbit coupling changes r²SCAN's gap by under 0.02 eV."]}, "run_times": {"this_property": ["G₀W₀@r²SCAN quasiparticle energies with their ground state, 5 runs (10 atoms): from 9 s (16 k-points, 329 bands, 100 eV screening cutoff) to 56 s (4 k-points, 1,307 bands, 260 eV screening cutoff) on 4 vCPUs (Intel Xeon), summing to 2.1 min.", "G₀W₀@r²SCAN quasiparticle energies with their ground state (10 atoms, 4 k-points, 2,469 bands, 400 eV screening cutoff): 49 s on 16 vCPUs (Intel Xeon).", "r²SCAN single point with band energies, 2 runs (10 atoms, 75 k-points): 7 s (bands at 6 k-points) and 7 s (bands at 4 k-points) on 4 vCPUs (Intel Xeon).", "r²SCAN+SOC single point with band energies (10 atoms, 75 k-points, with a search for the band edges over many further k-points): 11 s on 16 vCPUs (Intel Xeon).", "Together these used 25 vCPU-minutes."]}}